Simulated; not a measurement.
{"formula": "YPtZnAl2", "space_group": "I4mm", "property": "relaxed structure and formation energy", "method": {"name": "r²SCAN", "program": "dft", "known_error": "On alloys and other crystals with few anions or none in our tests, it missed measured formation enthalpies by 0.05 eV per atom and volumes by 1.5% on average. Its competing phases and elements may have used any of our builds. Put on one zero, their energies agreed within 0.13 meV per atom in nine of ten, but about one magnetic run in fifty ended in another state."}, "notes": ["A learned potential took the relaxation's first steps, and DFT finished it. No distortion of lower symmetry was looked for, except any that an order of spins or orbitals brings, so the crystal may be unstable against one.", "The values with spin–orbit coupling rest on a further run, with no atom moved. All the others leave it out.", "The hull is built from a list of measured and predicted phases of these elements, in the same method. Most of those were relaxed by a learned potential and then loosely by DFT, which in a few left the potential's cell as it was.", "In our tests the cohesive energies of 22 transition metals missed by 0.4 eV per atom on average, and a compound carries its elements' errors in proportion.", "The states at the Fermi level are averaged over about 0.1 eV.", "The formation energy is relative to hcp Y (ferromagnetic in r²SCAN, unlike the real metal; the moments lower that metal by about 40 meV per Y atom), fcc Pt, hcp Zn and fcc Al.", "Our list of phases has no other structure of this formula, so none was compared."], "structure": {"cell": {"a": 4.116, "c": 10.894}, "sites": [["Y", "2a", 0, 0, 0], ["Pt", "2a", 0, 0, 0.374], ["Zn", "2a", 0, 0, 0.6022], ["Al", "4b", 0, 0.5, 0.2463]], "relaxed_in": "r²SCAN", "before_relaxation": {"source": "a calculated one from the Open Quantum Materials Database", "space_group": "I4mm", "cell": {"a": 4.122, "c": 11.044}, "sites": [["Y", "2a", 0, 0, 0], ["Pt", "2a", 0, 0, 0.3755], ["Zn", "2a", 0, 0, 0.6029], ["Al", "4b", 0, 0.5, 0.2467]]}}, "values": {"formation_energy_eV_per_atom": -0.843, "energy_above_hull_meV_per_atom": 58, "cohesive_energy_eV_per_atom": 4.53, "band_gap_eV": 0.0, "states_at_fermi_level_per_eV_per_atom": 0.43, "unenhanced_sommerfeld_coefficient_mJ_per_K2_per_mol_of_atoms": 1.02, "density_g_per_cm3": 7.26, "volume_Å3_per_atom": 18.45, "magnetic_order": "none", "formation_energy_with_spin_orbit_eV_per_atom": -0.839, "band_gap_with_spin_orbit_eV": 0.0, "states_at_fermi_level_with_spin_orbit_per_eV_per_atom": 0.43, "dimensions_of_bonding": 3, "is_polar": true, "nearest_neighbours_Å": {"Pt–Al": 2.48, "Pt–Zn": 2.49, "Y–Zn": 3.12}, "neighbours": {"Y": "4 Zn at 3.12 Å, 4 Pt at 3.22 Å and 8 Al (4 at 3.38 and 4 at 3.45 Å)", "Pt": "4 Al at 2.48 Å, 1 Zn at 2.49 Å and 4 Y at 3.22 Å", "Zn": "1 Pt at 2.49 Å, 4 Al at 2.59 Å and 4 Y at 3.12 Å", "Al": "2 Pt at 2.48 Å, 2 Zn at 2.59 Å, 4 Al at 2.91 Å and 4 Y (2 at 3.38 and 2 at 3.45 Å) [distorted cuboctahedron]"}, "lowest_mixture_of_other_formulas": [{"formula": "YPtAl2", "space_group": "Cmcm", "share_of_atoms": 0.32, "formation_energy_eV_per_atom": -1.08, "structure_is_by_analogy": true}, {"formula": "Y4Pt9Al24", "space_group": "P-1", "share_of_atoms": 0.296, "formation_energy_eV_per_atom": -0.993, "structure_is_by_analogy": true}, {"formula": "YZn5", "space_group": "P6/mmm", "share_of_atoms": 0.24, "formation_energy_eV_per_atom": -0.345, "structure_is_from": "the Materials Project"}, {"formula": "YPtAl", "space_group": "Pnma", "share_of_atoms": 0.144, "formation_energy_eV_per_atom": -1.241, "structure_is_from": "the Materials Project"}], "energy_above_that_mixture_meV_per_atom": 58}, "notes_on_the_results": {"notes": ["No lower state came from starting with parallel or opposed spins."]}, "run_times": {"relaxation_and_ground_state": ["The learned potential PET-MAD, first guess at the structure, which DFT may not use (5 atoms): 13 s on 4 vCPUs (AMD EPYC).", "r²SCAN single point, 10 runs: from 5 s (5 atoms, 392 k-points, light settings) to 17 s (10 atoms, 200 k-points, spin-polarised, light settings) on 4 vCPUs (AMD EPYC), summing to 95 s.", "r²SCAN single point (10 atoms, 288 k-points, spin-polarised, light settings): 14 s on 16 vCPUs (AMD EPYC).", "r²SCAN relaxation, 2 runs (5 atoms): 11 s (400 k-points, 6 steps) and 13 s (972 k-points, 5 steps) on 4 vCPUs (AMD EPYC).", "r²SCAN single point with band energies (5 atoms, 512 k-points, bands at 210 k-points): 15 s on 4 vCPUs (AMD EPYC).", "r²SCAN single point with density of states (5 atoms, 243 k-points, 1,944-point k-mesh for the density of states): 11 s on 4 vCPUs (AMD EPYC).", "r²SCAN+SOC single point with density of states (5 atoms, 243 k-points, 1,944-point k-mesh for the density of states): 13 s on 16 vCPUs (AMD EPYC).", "Together these used 18 vCPU-minutes."]}}